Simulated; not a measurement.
{"formula": "Hf2Si", "space_group": "I4/mcm", "property": "Raman spectrum", "method": {"name": "harmonic modes at Γ, from force constants by perturbation theory in r²SCAN", "program": "The DFT code, with our own scripts for the modes and their symmetries", "known_error": "In our tests on 8 metals, half of 23 measured Raman lines were met within 2.1%, but three were 13 to 15% off."}, "notes": ["The lines' areas aren't calculated.", "The k-points can move a metal's low modes far: in our tests a denser mesh raised one by half in one metal, and made a large imaginary one real in another.", "The values leave out spin–orbit coupling."], "caution": "Some of these results are doubtful; see the notes after them.", "structure": {"cell": {"a": 6.556, "c": 5.171}, "sites": [["Hf", "8h", 0.1568, 0.6568, 0], ["Si", "4a", 0, 0, 0.25]], "relaxed_in": "r²SCAN", "starting_structure": "a calculated one from the Materials Project"}, "values": {"lines_allowed_by_symmetry": 5, "strongest_line_cm-1": null, "strongest_line_percent_of_area": null, "strongest_line_efficiency_1e-9_per_cm_per_sr": null, "total_efficiency_1e-9_per_cm_per_sr": null, "lines": [{"frequency_cm-1": 109, "symmetry": "Eg", "kinetic_energy_and_motion": "Hf 98%"}, {"frequency_cm-1": 137, "symmetry": "B2g", "kinetic_energy_and_motion": "Hf 100%"}, {"frequency_cm-1": 150, "symmetry": "B1g", "kinetic_energy_and_motion": "Hf 100%"}, {"frequency_cm-1": 160, "symmetry": "A1g", "kinetic_energy_and_motion": "Hf 100%"}, {"frequency_cm-1": 349, "symmetry": "Eg", "kinetic_energy_and_motion": "Si 98%; stretches Hf–Si"}], "optical_modes_by_where_symmetry_allows_them": {"Raman": "A1g + B1g + B2g + 2Eg", "infrared": "A2u + 2Eu", "neither Raman nor infrared": "2A2g + B1u"}}, "ground_state": {"method": "r²SCAN", "program": "dft", "energy_above_hull_meV_per_atom": 0, "magnetic_order": "none"}, "notes_on_the_results": {"notes": ["In r²SCAN the crystal has no gap, so any laser would be in resonance.", "A separate calculation of its harmonic spectrum, by frozen waves, found no imaginary mode at its own wavevectors."]}, "run_times": {"this_property": ["r²SCAN DFPT Γ-point phonons with their ground state (6 atoms, 768 k-points): 4.9 min on 16 vCPUs (Intel Xeon)."]}}